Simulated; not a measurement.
{"formula": "Ca3LaIn2", "space_group": "Pmc2_1", "property": "electric field gradients and quadrupole couplings", "method": {"name": "r²SCAN", "program": "dft", "known_error": "In our tests on 74 crystals, 83 quadrupole couplings of various elements lay typically 10% from the measured ones, and within 25% four times in five, though small ones can be far off."}, "notes": ["The gradients are for atoms at rest. Vzz is the tensor's principal value of largest size. A coupling is the size of eQVzz/h, for the isotope's tabulated quadrupole moment Q (Stone, IAEA, INDC(NDS)-0833, 2021). A site's number counts its element's sites in the structure's order.", "Spin–orbit coupling is left out, which can move the gradients at and beside In. In our tests it moved some heavy elements' by next to nothing, and Bi's in Bi₂Se₃ by over half."], "caution": "Some of these results are doubtful; see the notes after them.", "structure": {"cell": {"a": 5.327, "b": 9.932, "c": 7.421}, "sites": [["Ca", "2a", 0, 0.0579, 0], ["Ca", "2a", 0, 0.31, 0.3577], ["Ca", "2b", 0.5, 0.1766, 0.7007], ["La", "2b", 0.5, 0.4501, 0.058], ["In", "2a", 0, 0.3646, 0.7994], ["In", "2b", 0.5, 0.1434, 0.2564]], "relaxed_in": "r²SCAN", "starting_structure": "a calculated one from the Alexandria database"}, "values": {"sites": {"Ca1": {"Vzz_1e21_V_per_m2": 0.84, "asymmetry": 0.51, "isotope": "43Ca", "quadrupole_coupling_size_MHz": 0.829, "highest_NQR_line_MHz": 0.173}, "Ca2": {"Vzz_1e21_V_per_m2": 1.35, "asymmetry": 0.13, "isotope": "43Ca", "quadrupole_coupling_size_MHz": 1.33, "highest_NQR_line_MHz": 0.284}, "Ca3": {"Vzz_1e21_V_per_m2": 1.37, "asymmetry": 0.81, "isotope": "43Ca", "quadrupole_coupling_size_MHz": 1.35, "highest_NQR_line_MHz": 0.269}, "La": {"Vzz_1e21_V_per_m2": 7.02, "asymmetry": 0.02, "isotope": "139La", "quadrupole_coupling_size_MHz": 34.9, "highest_NQR_line_MHz": 7.49}, "In1": {"Vzz_1e21_V_per_m2": 6.4, "asymmetry": 0.98, "isotope": "115In", "quadrupole_coupling_size_MHz": 119, "highest_NQR_line_MHz": 18.3}, "In2": {"Vzz_1e21_V_per_m2": 9.35, "asymmetry": 0.74, "Vzz_axis": "towards a neighbouring Ca", "isotope": "115In", "quadrupole_coupling_size_MHz": 174, "highest_NQR_line_MHz": 27.8}}}, "ground_state": {"method": "r²SCAN", "program": "dft", "energy_above_hull_meV_per_atom": 39, "magnetic_order": "none"}, "notes_on_the_results": {"notes": ["By Löwdin's projections, In1's p orbital along the axis of Vzz holds 0.87 electrons, and the two across it 0.96 each on average; In2's p orbital along the axis of Vzz holds 0.88 electrons, and the two across it 1.00 each on average. These counts move charge from anions to cations, so they compare only between sites with like neighbours, and to about 0.03 electron. In our tests an imbalance of under 0.2 electron followed the gradient poorly.", "At Ca1, Ca2, Ca3 and La, a coarser mesh of k-points may change the gradient by up to a quarter, or by 0.04 × 10²¹ V/m² where it is small.", "Where the asymmetry is near 1, Vzz's sign and axis say little."]}, "run_times": {"this_property": ["r²SCAN single point with electric field gradients, 2 runs (12 atoms): 17 s (240 k-points) and 28 s (490 k-points) on 16 vCPUs (AMD EPYC).", "r²SCAN single point (12 atoms, 240 k-points): 27 s on 16 vCPUs (AMD EPYC).", "Together these used 19 vCPU-minutes."]}}